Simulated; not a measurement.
{"formula": "Y2ScN3", "space_group": "Immm", "property": "lattice thermal conductivity", "of": {"temperature_K": 300}, "method": {"name": "harmonic phonons by finite displacements in r²SCAN", "program": "Our DFT code for the forces and phonopy 4.13 for the interpolation, with our own scripts for the force constants and sums", "known_error": "In our tests of r²SCAN, 11 of 136 crystals with a measured structure had an imaginary mode, and in 7 crystals whose lowest mode was at 20i to 73i cm⁻¹, VASP's lay within 9 cm⁻¹ of it."}, "caution": "Some of these results are doubtful; see the notes after them.", "structure": {"cell": {"a": 3.366, "b": 4.789, "c": 10.121}, "sites": [["Y", "4i", 0, 0, 0.3346], ["Sc", "2a", 0, 0, 0], ["N", "2d", 0.5, 0, 0.5], ["N", "4j", 0.5, 0, 0.1577]], "relaxed_in": "r²SCAN", "starting_structure": "a calculated one from the Alexandria database"}, "values": {"conductivity_W_per_m_K": null}, "ground_state": {"method": "r²SCAN", "program": "our DFT code", "energy_above_hull_meV_per_atom": 59, "magnetic_order": "none"}, "notes_on_the_results": {"notes": ["No conductivity was calculated, since the Boltzmann equation needs every phonon to be real.", "There are imaginary modes at 1 of the 12 wavevectors that were calculated. The lowest calculated mode is 34i cm⁻¹ at Γ. It has 63% of its kinetic energy on N and 37% on Sc, and moves the atoms mostly along b. N moves furthest. So the crystal would distort at 0 K, unless zero-point motion prevents it. Heat can make such a structure stable, which harmonic phonons can't show.", "The remaining notes are on the crystal's structure and ground state.", "In r²SCAN, a gap as narrow as this crystal's is often half the real one, or less."]}, "run_times": {"this_property": ["Our DFT code, r²SCAN single point, 9 runs (6 atoms, 576 k-points): 7 to 24 s each on 4 vCPUs (AMD EPYC), summing to 3.0 min.", "Our DFT code, r²SCAN single point, 56 runs: from 12 s (12 atoms, 288 k-points) to 39 s (24 atoms, 144 k-points) on 16 vCPUs (AMD EPYC), summing to 24 min.", "Our DFT code, r²SCAN DFPT permittivity and Born charges with their ground state (6 atoms, 243 k-points, 1,944-point k-mesh for the density and further k-points of its own for the field's response): 29 s on 16 vCPUs (AMD EPYC).", "phonopy, phonon spectrum and thermal properties from given force constants (6 atoms): 3 s on 4 vCPUs (Intel Xeon).", "phonopy, phonon density of states from given force constants (6 atoms): 2 s on 4 vCPUs (Intel Xeon).", "Together these used 6.7 vCPU-hours."]}}